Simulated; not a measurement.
{"formula": "Li2Ba2AsP", "space_group": "P-6m2", "property": "effective masses", "method": {"name": "r²SCAN+rVV10 without spin–orbit coupling or phonons, as the bare bands' conductivity masses, averaged over each edge's carriers at 300 K", "program": "The DFT code and BoltzTraP2 26.3.1", "known_error": "In our tests against HSE06 with spin–orbit coupling, r²SCAN's mean masses were 8% off for the electrons of 12 semiconductors and 13% off for the holes of nine, which were mostly too light."}, "notes": ["A carrier's mass is the harmonic mean over directions.", "The distance to the next band is the least at one k-point, among the states within 0.1 eV of the edge.", "Spin–orbit coupling splits a degenerate valence top, and can make the holes' density-of-states mass lighter.", "The remaining notes are on the crystal's structure and ground state.", "The gap in r²SCAN+rVV10 is typically 20 to 30% too narrow, by our tests."], "structure": {"cell": {"a": 4.556, "c": 8.732}, "sites": [["Li", "1a", 0, 0, 0], ["Li", "1d", "1/3", "2/3", 0.5], ["Ba", "2i", "2/3", "1/3", 0.2464], ["As", "1b", 0, 0, 0.5], ["P", "1c", "1/3", "2/3", 0]], "relaxed_in": "r²SCAN+rVV10", "starting_structure": "a calculated one from the Open Quantum Materials Database"}, "values": {"electron_mass_mₑ": 0.44, "electron_masses_by_direction_mₑ": {"in the ab plane": 0.39, "along c": 0.59}, "electron_density_of_states_mass_mₑ": 1.3, "effective_density_of_conduction_states_at_300_K_per_cm3": 3.7e+19, "conduction_bottom_at": "M", "distance_to_the_next_conduction_band_eV": 0.27, "hole_mass_mₑ": 0.58, "hole_masses_by_direction_mₑ": {"in the ab plane": 0.58, "along c": 0.6}, "hole_density_of_states_mass_mₑ": 1.1, "effective_density_of_valence_states_at_300_K_per_cm3": 2.9e+19, "valence_top_at": "Γ", "distance_to_the_next_valence_band_eV": 0.0}, "ground_state": {"method": "r²SCAN+rVV10", "program": "dft", "energy_above_hull_meV_per_atom": 2, "magnetic_order": "none"}, "notes_on_the_results": {"notes": ["Three bands meet at the valence top, to within 5 meV."]}, "run_times": {"this_property": ["r²SCAN+rVV10 single point with band energies, 3 runs (6 atoms, 75 k-points): from 15 s (bands at 121 k-points) to 17 s (bands at 85 k-points) on 4 vCPUs (Intel Xeon), summing to 48 s.", "r²SCAN+rVV10 single point with band energies, 3 runs (6 atoms, 75 k-points): from 8 s (bands at 190 k-points) to 14 s (bands at 320 k-points) on 16 vCPUs (Intel Xeon), summing to 35 s.", "BoltzTraP2, band interpolation and Boltzmann transport (6 atoms, 5 bands, 400 irreducible k-points): 26 s on 4 vCPUs (AMD EPYC).", "Together these used 14 vCPU-minutes."]}}